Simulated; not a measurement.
{"material": "amorphous SiO₂/largely crystalline HfO₂ with an oxide layer of 75% Pr and 25% P", "family": "dipole layers between amorphous silica and largely crystalline hafnia", "design": {"dopant": "Pr", "codopant": "P", "share": 25}, "added_cations_1e14_per_cm2": {"P": 1.81, "Pr": 5.44}, "method": "Learned potentials made this structure. NEP89 quenched the two films, and PET-MAD relaxed them, and then, with every mass set to 25 u, melted the middle of the stack at 5000 K, held it at 3200 K for 4.5 ps, cooled it to 1400 K in 9 ps and then to 100 K, and relaxed it. r²SCAN in our DFT code at 500 eV (PAW, Γ point, dipole correction) then relaxed it for up to 12 steps, towards 0.12 eV/Å. Atoms tagged 0 stayed where the potentials put them, and those tagged 2 moved as one body. The undoped stacks' and crystalline oxides' values were calculated beforehand in our DFT code, with the same PAW files. A threshold shift is the vacuum step of a blank, which is the same stack with a layer of HfO₂, less this stack's. The learned potential is poor for open 4f shells, so it melted La in place of Pr, and only the DFT relaxation tells the two apart. There Pr is trivalent, with its 4f electrons held in the core, so their levels are left out of the gap. In trials with P alone, no chain of bonds joined the silica to the hafnia in 3 of 16 cells. The shift of such a cell is that of two separate faces with the oxide between them, and not of a bonded gate stack.", "check_against_measurements": "This method missed its check: for six elements, differences between mean shifts were 0.32 V off, where 0.25 was allowed and predicting no change gives 0.44. That supports a large change's direction, and not its size. The other quantities are unchecked. No measured shift was compared for P. No measured shift was compared for Pr.", "limits": "There is no silicon channel, gate metal or fixed charge, and the layer was put at the interface by hand. The potentials have no explicit long-range electrostatics. PET-MAD's energies favour large dipoles more than r²SCAN's do, so it probably exaggerates differences between layers. The slab's free faces can set its gap. The melt's height is fixed by an assumed volume for each oxide, which the added thickness mostly repeats.", "note": "This is one small glass. Its step scatters from glass to glass by 0.6 to 1.2 V, depending on the layer, so only the mean of many is a prediction. A state's shares are as our DFT code divides it among the atoms, and another division would give other shares.", "caution": "Some of these results are doubtful; see the notes after them.", "zero_of_the_shifts": "The blank only adds HfO₂ to HfO₂, which should shift nothing, yet its vacuum step lies 0.26 ± 0.05 V from that of the stack with no layer, for an unknown cause. So the zero of these shifts is unsure by about that much, and those from the blank were mostly more negative than the measured ones.", "threshold_shift_of_all_cells_V": {"mean": -0.484, "standard_error": 0.085, "cells": 127, "mean_from_the_stack_with_no_layer": -0.223}, "r2SCAN": {"vacuum_step_hafnia_less_silica_eV": -0.651, "slab_gap_eV": 3.852, "highest_filled_state_shares": {"O": 0.95, "Si": 0.0, "Hf": 0.05, "Pr": 0.0, "P": 0.0}, "lowest_empty_state_shares": {"O": 0.47, "Si": 0.0, "Hf": 0.53, "Pr": 0.0, "P": 0.0}, "threshold_shift_V": -0.976, "largest_force_left_eV_per_angstrom": 0.072, "dopants": {"P": {"effective_coordination_number": 3.94, "oxygen_bond_angstrom": 1.537, "share_of_its_oxygens_on_Si": 0.12, "share_of_its_oxygens_on_Hf": 0.62}, "Pr": {"effective_coordination_number": 5.32, "oxygen_bond_angstrom": 2.406, "share_of_its_oxygens_on_Si": 0.41, "share_of_its_oxygens_on_Hf": 0.52}}, "Si_O_Si_bridges": 43, "oxygens_on_one_Si": 10, "O_O_bonds": 0}, "structure_from_the_learned_potentials": {"cell_angstrom": [10.5, 10.5, 30.0], "elements": "O O O Si O Si Si Si O O O O O O Si O Si Si O O O O O O Si O Si O O Si Si Si O Si O O O Si Si O O O O O O O O Si O O O Si O Si O O O O O O Si O Si O Si O Si O Si O Si O O O O O O O Hf O O O O O O Hf Hf Hf O Hf O Hf O O Hf O O O O O O O O O O Hf O O Hf O O O O Hf O Hf Hf O O O O Hf O Hf O O Hf O O O Hf Hf O O Hf Hf Hf Hf O Hf Hf O O Hf O O O O Pr O Pr Pr O Pr O O O O O Pr P O O Pr O P", "tags": "1010001111111110011110001100010101011111001110111010111000000010011100001121121121221222111112221212112112221122111122222121122111112122222122211111111111111111111111", "positions_angstrom": [[6.62, 7.794, 11.468], [4.009, 0.845, 5.892], [0.899, 8.376, 10.435], [4.506, 9.771, 6.007], [3.148, 3.468, 6.359], [2.521, 4.906, 6.956], [3.701, 5.037, 9.913], [8.289, 3.087, 9.045], [7.418, 10.327, 11.548], [1.01, 4.008, 12.841], [5.812, 1.707, 10.563], [8.223, 0.489, 14.349], [3.428, 3.013, 12.897], [7.224, 8.663, 15.134], [5.922, 0.223, 11.115], [4.399, 2.02, 8.252], [7.486, 9.611, 6.198], [5.43, 2.642, 9.298], [2.401, 8.921, 12.641], [2.479, 0.19, 11.114], [8.853, 8.562, 10.16], [7.993, 0.663, 6.057], [10.472, 0.589, 6.442], [8.596, 8.468, 5.784], [7.967, 8.798, 11.508], [7.085, 5.536, 10.449], [9.773, 7.464, 6.34], [3.448, 8.718, 5.296], [9.188, 4.302, 8.469], [3.297, 10.339, 12.5], [3.411, 1.947, 6.955], [10.052, 4.47, 13.332], [0.634, 7.739, 5.45], [2.578, 4.35, 12.495], [2.069, 1.305, 7.613], [0.105, 10.317, 12.231], [6.77, 4.278, 12.824], [8.479, 9.377, 14.388], [3.509, 2.187, 14.314], [6.758, 3.106, 8.506], [2.666, 6.396, 6.248], [0.243, 10.16, 8.837], [2.478, 4.63, 10.877], [4.795, 3.886, 10.036], [4.89, 10.39, 12.332], [9.349, 5.873, 6.267], [5.547, 9.78, 9.892], [1.283, 9.57, 11.49], [3.159, 5.575, 13.322], [8.902, 1.745, 8.335], [2.883, 0.693, 13.827], [9.834, 4.478, 6.981], [4.469, 6.256, 10.71], [7.743, 4.514, 11.573], [8.252, 3.228, 10.663], [1.863, 9.152, 7.136], [10.144, 7.732, 7.917], [6.03, 9.548, 5.426], [9.42, 3.087, 6.176], [0.948, 4.583, 7.13], [9.185, 1.55, 6.735], [3.348, 5.159, 8.313], [5.988, 6.725, 10.373], [7.209, 9.273, 7.761], [2.166, 7.961, 6.022], [9.374, 3.161, 13.966], [10.245, 8.663, 9.285], [9.144, 5.163, 12.187], [1.078, 0.036, 7.497], [4.611, 9.432, 7.605], [5.838, 8.989, 8.559], [5.655, 7.423, 8.948], [0.275, 0.733, 21.122], [10.417, 1.902, 16.535], [1.676, 4.262, 24.652], [5.663, 5.237, 16.04], [3.202, 3.221, 20.566], [4.114, 0.752, 24.702], [1.149, 9.547, 20.211], [2.588, 0.648, 20.268], [1.711, 2.515, 22.695], [5.129, 4.732, 20.935], [1.674, 0.762, 24.648], [6.927, 7.756, 24.653], [0.287, 10.303, 18.523], [5.552, 4.256, 23.179], [0.304, 4.258, 23.176], [8.22, 6.005, 24.276], [0.865, 4.267, 21.104], [4.735, 2.883, 19.297], [6.003, 9.374, 18.843], [1.31, 2.338, 20.334], [8.191, 0.563, 20.047], [4.117, 4.254, 24.703], [5.552, 0.754, 23.18], [9.365, 0.757, 24.704], [4.336, 7.857, 14.719], [1.713, 9.506, 22.694], [5.692, 7.754, 21.088], [9.368, 4.256, 24.702], [1.766, 8.48, 16.504], [8.132, 7.576, 20.188], [9.684, 2.509, 22.886], [4.567, 1.145, 18.327], [9.466, 7.037, 16.444], [8.218, 9.504, 24.278], [9.688, 9.51, 22.889], [4.435, 2.504, 22.889], [7.156, 9.379, 20.492], [1.936, 5.56, 16.741], [6.962, 6.007, 22.693], [9.686, 6.007, 22.883], [2.374, 6.011, 19.637], [9.199, 1.218, 17.996], [0.395, 7.899, 21.128], [8.162, 2.58, 20.733], [8.217, 2.506, 24.279], [4.437, 9.503, 22.886], [6.963, 9.501, 22.695], [6.927, 4.258, 24.649], [1.676, 7.755, 24.646], [2.416, 7.152, 17.932], [1.713, 6.003, 22.69], [2.991, 5.111, 21.145], [8.552, 9.87, 17.361], [4.437, 6.004, 22.886], [0.301, 0.76, 23.179], [5.545, 0.403, 21.043], [2.307, 2.722, 15.287], [6.626, 2.802, 19.637], [4.276, 10.199, 19.669], [1.252, 3.602, 16.774], [9.368, 7.755, 24.699], [0.481, 7.65, 18.574], [0.304, 7.756, 23.174], [5.555, 7.754, 23.179], [2.968, 6.004, 24.275], [2.967, 2.506, 24.277], [4.117, 7.754, 24.703], [6.732, 6.073, 20.483], [2.968, 9.503, 24.277], [6.96, 2.505, 22.696], [6.924, 0.755, 24.649], [10.311, 8.839, 17.081], [8.042, 5.357, 15.244], [1.791, 2.899, 18.448], [2.88, 8.741, 19.345], [8.235, 4.66, 20.733], [0.105, 1.126, 14.206], [8.581, 8.503, 12.964], [7.123, 3.035, 14.94], [2.241, 7.283, 14.504], [10.013, 9.301, 15.023], [10.116, 6.056, 19.998], [4.421, 6.808, 17.578], [4.472, 4.302, 17.964], [9.763, 2.616, 19.483], [7.523, 1.811, 16.997], [10.401, 5.585, 14.564], [6.038, 6.77, 14.15], [9.395, 5.661, 15.839], [9.86, 4.594, 16.84], [4.974, 2.007, 14.928], [6.34, 10.344, 16.688], [6.464, 5.728, 18.455], [5.28, 5.543, 17.477]]}, "structure_after_r2SCAN": {"cell_angstrom": [10.5, 10.5, 30.0], "elements": "O O O Si O Si Si Si O O O O O O Si O Si Si O O O O O O Si O Si O O Si Si Si O Si O O O Si Si O O O O O O O O Si O O O Si O Si O O O O O O Si O Si O Si O Si O Si O Si O O O O O O O Hf O O O O O O Hf Hf Hf O Hf O Hf O O Hf O O O O O O O O O O Hf O O Hf O O O O Hf O Hf Hf O O O O Hf O Hf O O Hf O O O Hf Hf O O Hf Hf Hf Hf O Hf Hf O O Hf O O O O Pr O Pr Pr O Pr O O O O O Pr P O O Pr O P", "tags": "1010001111111110011110001100010101011111001110111010111000000010011100001121121121221222111112221212112112221122111122222121122111112122222122211111111111111111111111", "positions_angstrom": [[6.638, 7.768, 11.452], [4.009, 0.845, 5.892], [0.969, 8.285, 10.324], [4.506, 9.771, 6.007], [3.148, 3.468, 6.359], [2.521, 4.906, 6.956], [3.71, 4.997, 9.897], [8.283, 3.086, 9.027], [7.454, 10.305, 11.476], [0.887, 3.532, 12.595], [5.848, 1.705, 10.539], [8.223, 0.514, 14.163], [3.474, 2.927, 12.734], [7.346, 8.688, 15.092], [5.95, 0.219, 11.089], [4.399, 2.02, 8.252], [7.486, 9.611, 6.198], [5.454, 2.637, 9.275], [2.428, 8.846, 12.556], [2.566, 0.076, 10.991], [8.878, 8.52, 10.131], [7.993, 0.663, 6.057], [10.472, 0.589, 6.442], [8.596, 8.468, 5.784], [7.988, 8.776, 11.462], [7.128, 5.571, 10.339], [9.773, 7.464, 6.34], [3.448, 8.718, 5.296], [9.188, 4.302, 8.469], [3.334, 10.254, 12.41], [3.411, 1.947, 6.955], [10.036, 4.261, 13.149], [0.634, 7.739, 5.45], [2.425, 4.114, 12.329], [2.069, 1.305, 7.613], [0.135, 10.241, 12.022], [6.797, 4.514, 12.753], [8.541, 9.437, 14.297], [3.546, 2.1, 14.157], [6.768, 3.084, 8.45], [2.666, 6.396, 6.248], [0.243, 10.16, 8.837], [2.446, 4.452, 10.726], [4.871, 3.913, 9.999], [4.93, 10.383, 12.307], [9.349, 5.873, 6.267], [5.536, 9.778, 9.882], [1.351, 9.483, 11.373], [2.663, 5.409, 13.171], [8.902, 1.745, 8.335], [2.848, 0.636, 13.692], [9.834, 4.478, 6.981], [4.456, 6.225, 10.709], [7.78, 4.589, 11.491], [8.22, 3.239, 10.642], [1.863, 9.152, 7.136], [10.144, 7.732, 7.917], [6.03, 9.548, 5.426], [9.42, 3.087, 6.176], [0.948, 4.583, 7.13], [9.185, 1.55, 6.735], [3.348, 5.159, 8.313], [5.974, 6.709, 10.359], [7.209, 9.273, 7.761], [2.166, 7.961, 6.022], [9.156, 3.018, 13.624], [10.264, 8.648, 9.269], [9.234, 5.178, 12.075], [1.078, 0.036, 7.497], [4.611, 9.432, 7.605], [5.838, 8.989, 8.559], [5.655, 7.423, 8.948], [0.157, 0.462, 20.859], [10.412, 2.023, 16.18], [1.516, 3.983, 24.377], [5.642, 5.128, 15.71], [3.066, 2.994, 20.337], [3.954, 0.474, 24.427], [1.049, 9.306, 19.984], [2.488, 0.433, 20.028], [1.551, 2.236, 22.421], [4.943, 4.542, 20.565], [1.514, 0.483, 24.374], [6.767, 7.477, 24.378], [0.366, 10.282, 18.246], [5.392, 3.977, 22.904], [0.144, 3.98, 22.902], [8.06, 5.726, 24.002], [0.717, 4.02, 20.83], [4.553, 2.766, 18.99], [5.915, 9.201, 18.563], [1.193, 2.083, 20.081], [8.033, 0.315, 19.969], [3.957, 3.976, 24.428], [5.392, 0.475, 22.905], [9.205, 0.479, 24.43], [4.598, 7.796, 14.35], [1.553, 9.228, 22.42], [5.571, 7.49, 20.821], [9.208, 3.978, 24.428], [1.861, 8.438, 16.373], [8.01, 7.308, 19.898], [9.523, 2.231, 22.612], [4.457, 0.994, 18.044], [9.688, 7.03, 15.944], [8.058, 9.226, 24.003], [9.528, 9.231, 22.614], [4.275, 2.226, 22.614], [7.024, 9.109, 20.249], [1.999, 5.531, 16.448], [6.802, 5.728, 22.419], [9.526, 5.728, 22.608], [2.169, 5.752, 19.347], [9.295, 1.222, 17.622], [0.268, 7.63, 20.864], [7.975, 2.299, 20.481], [8.057, 2.228, 24.005], [4.277, 9.225, 22.612], [6.803, 9.222, 22.421], [6.767, 3.98, 24.375], [1.516, 7.477, 24.371], [2.376, 7.03, 17.77], [1.553, 5.725, 22.416], [2.818, 4.885, 20.87], [8.61, 9.868, 17.145], [4.277, 5.726, 22.612], [0.141, 0.481, 22.904], [5.391, 0.117, 20.798], [2.388, 2.693, 15.117], [6.411, 2.549, 19.422], [4.171, 10.034, 19.382], [1.332, 3.595, 16.557], [9.208, 7.476, 24.424], [0.398, 7.578, 18.34], [0.144, 7.477, 22.9], [5.395, 7.475, 22.905], [2.808, 5.725, 24.0], [2.807, 2.227, 24.003], [3.957, 7.475, 24.428], [6.621, 5.813, 20.196], [2.808, 9.224, 24.002], [6.8, 2.226, 22.422], [6.764, 0.476, 24.375], [10.394, 8.824, 16.851], [8.143, 5.195, 15.278], [1.747, 2.772, 18.212], [2.829, 8.5, 19.221], [8.105, 4.419, 20.428], [0.098, 1.166, 13.896], [8.591, 8.462, 12.92], [7.085, 3.002, 14.788], [2.518, 7.228, 14.421], [10.102, 9.443, 14.843], [9.991, 5.81, 19.68], [4.361, 6.671, 17.264], [4.377, 4.151, 17.581], [9.642, 2.385, 19.259], [7.545, 1.822, 16.794], [10.504, 5.125, 14.51], [6.458, 6.766, 14.06], [9.535, 5.55, 15.739], [9.985, 4.724, 16.957], [5.01, 1.875, 14.75], [6.36, 10.33, 16.567], [6.377, 5.535, 18.142], [5.211, 5.398, 17.148]]}, "notes_on_the_results": {"known_limit": "Where our DFT code holds a lanthanide's 4f shell in the core, it uses pslibrary's PAW files with an added f projector. That projector was set by agreement with VASP, so a repeat in VASP isn't wholly independent. "}, "run_times": ["melt and quench of 2 cells with the learned potential PET-MAD, 64 runs (166 atoms): 2,110 to 5,185 s each on 4 vCPUs (AMD EPYC, Intel Xeon).", "r²SCAN relaxation in our DFT code, 127 runs (166 atoms): 153 to 1,042 s each on 16 vCPUs (AMD EPYC, Intel Xeon).", "HSE06 single point in our DFT code, 4 runs (166 atoms): 473 to 722 s each on 16 vCPUs (AMD EPYC)."]}